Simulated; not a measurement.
{"subject": "Diffusion of one Si adatom on monolayer 1T-HfSe₂", "series": ["Adatoms on monolayer 1T-HfSe₂, in which the adatom changes", "Si adatoms on free-standing monolayers, in which the monolayer changes"], "substrate": "The cell has Hf₁₆Se₃₂ and one adatom, in 15.02 × 15.02 Å at 60°, and is 18.6 Å high. The sheet is free-standing, with no atom held, and its unstrained r²SCAN+rVV10 lattice constant is 3.755 Å. The clean slab was relaxed in each semilocal method, also from one random shake, which found nothing lower by over 0.02 eV.", "method": {"r²SCAN+rVV10": "Plane-wave PAW in the DFT code, with a cutoff of 450 eV (the middle of a smooth one), 2 × 2 k-points centred on Γ, Gaussian smearing of 0.01 eV extrapolated to zero, and a dipole correction. Spin is collinear, with a free moment. Each site and saddle is converged to 0.03 eV/Å on DFT's own forces, and each saddle's DFT curvature along its path is negative or nearly zero, unless a doubt says otherwise. Forces had an SCF tolerance of 1e-6 eV an atom, which is looser than the default. Each energy had the default, and the program's search for lower electronic states.", "rev-vdW-DF2": "Converged in the same way at its own lattice constant (-0.1%), with a cutoff of 420 eV. Its points began at r²SCAN+rVV10's, and it had no search of its own for other sites or paths.", "PBEsol": "Converged in the same way at its own lattice constant (-1.2%), with a cutoff of 420 eV. Its points began at r²SCAN+rVV10's, and it had no search of its own for other sites or paths.", "HSE06+D3(BJ)": "Single points on r²SCAN+rVV10's structures, at 420 eV, with the search for lower electronic states. D3 has its published weights, under which its coefficients can jump along a path, so the barriers are HSE06's without it. Only each route's highest saddle was repeated.", "search": "The learned potential PET-MAD-S v1.6.0 and then PET-OMat-S v1.0.0, corrected to this case's 17 r²SCAN+rVV10 points, proposed the structures. From 8 unlike places it found 2 sites and traced 2 paths between sites. Exchange with the surface's atoms isn't covered. Every energy here is DFT's, but which sites a saddle joins, and the stability of each point in other directions, rest on that corrected potential.", "left_out": "The energies have no zero-point or thermal part, and no spin–orbit coupling. The cell is neutral, and the surface has no defects but those named."}, "known_errors": ["Against 87 measured barriers on flat faces, mostly of metals, r²SCAN+rVV10's median error is 26% (0.08 eV), more often too high than too low, which misses our mark of 20%. Between cases that share an adatom or a substrate and differ by over 0.1 eV, it has the right order in 169 of 186 pairs, with a mean error of 47% of the mean difference. The measurements have errors too, and those of different laboratories sometimes differ severalfold. Only 9 of them aren't on metals (Ge(001), Si(001), TiO2(110), graphene), and there the median error is 31% (0.09 eV), or 26% in PBEsol.", "Against 26 measured adsorption energies of metal atoms, nearly all on metals, r²SCAN+rVV10's median error is 26% (0.53 eV; always guessing the measured median gives 15%), and it binds too strongly in 21. That misses our mark of 10%.", "A harder search from other starts, begun on another potential, was made for 10 random cases of this sort. It changed 1 of 8 barriers by over 0.03 eV (+0.03 eV), and 1 more had a value in only one of the searches. Rearranged structures are only met by chance, and it met one over 0.1 eV below the usual search's lowest in none of those cases. In one its lowest site was 0.4 eV (15%) higher.", "In 5 random cases on sheets, a wider cell changed barriers by a mean of 0.01 eV (2% of their mean size) and at most 0.02 eV, and adsorption energies by a mean of 0.03 eV (1% of their mean size) and at most 0.08 eV. In 1 case the larger cell gave no barrier."], "meanings": "An adsorption energy is from the clean slab and the free atom, and is negative where the atom binds. A barrier for hopping is the highest saddle on the lowest route that was found from the adatom's lowest site to a copy of it, less that site's energy. A structure counts as rearranged, and not as a site, if an atom of the slab has left its place, or if the adatom lies over 2 Å below where it would touch the slab from above (by covalent radii).", "doubts": ["Some of these results are doubtful; see the notes after them."], "energies_eV": {"barrier for hopping, in the easiest direction": {"r²SCAN+rVV10": 0.573, "rev-vdW-DF2": 0.553, "PBEsol": 0.606, "HSE06": 0.577}, "adsorption energy": {"r²SCAN+rVV10": -2.298, "rev-vdW-DF2": -2.673, "PBEsol": -3.211, "HSE06+D3(BJ)": -2.351}}, "agreement_between_methods": ["The barrier for hopping spans 0.053 eV among these 4 methods, or 9% of their mean size.", "The adsorption energy spans 0.913 eV among these 4 methods, or 35% of their mean size.", "They agree on the sign of each energy that more than one of them gives."], "rates_per_second": {"about": "At 25, 100, 250 and 400 °C, for crossing one copy of that saddle from the site that its barrier counts from, by transition-state theory with no tunnelling or recrossing. Every method takes r²SCAN+rVV10's prefactors, which treat the adatom alone, on a held slab, as a quantum harmonic oscillator. The prefactors haven't been checked against measurements, and an error of 0.1 eV in a barrier changes a rate 49-fold at 25 °C and 5.6-fold at 400 °C.", "hopping, in the easiest direction": {"prefactor": "6.1e12, 6.0e12, 5.9e12, 5.9e12 (from vibrations of 6.2, 6.2 and 8.0 THz at the site, and 7.1 and 7.3 THz across the saddle)", "r²SCAN+rVV10": "1.3e3, 1.1e5, 1.8e7, 3.0e8", "rev-vdW-DF2": "2.7e3, 2.0e5, 2.8e7, 4.3e8", "PBEsol": "3.5e2, 3.9e4, 8.6e6, 1.7e8", "HSE06": "1.1e3, 9.6e4, 1.6e7, 2.8e8", "fastest_over_slowest": "7.9, 5.2, 3.2, 2.5"}}, "routes_in_r²SCAN+rVV10": {"barrier for hopping, in the easiest direction": "Routes of this height span the whole plane. On the corrected potential one of them has 2 moves, of 2.2 and 2.2 Å, and advances by (1.9, -3.2) Å."}, "sites_and_saddles_in_r²SCAN+rVV10": {"lowest site": {"place": "the site above Hf", "nearest_neighbours_A": "3 Se at 2.48, 1 Hf at 2.95", "height_over_the_clean_slab's_outermost_atom_A": 1.21, "most_displaced_atom_of_the_slab": "Hf, by 0.18 Å", "adatom's_Bader_charge_e": 0.84, "adatom's_Hirshfeld_moment_muB": 0.04, "cell's_moment_muB": 1.0, "atoms_around_the_adatom_A": "Si 0.00 0.00 0.00; Se 0.00 -2.17 -1.21; Se 1.88 1.09 -1.21; Se -1.88 1.09 -1.21; Hf 0.00 0.00 -2.95; Se 3.75 -2.16 -1.20; Se -3.75 -2.16 -1.20; Se 0.00 4.33 -1.20"}, "saddle of the hop": {"energy_over_the_lowest_site_eV": 0.573, "place": "0.7 Å from the site above a chalcogen of the lower plane", "nearest_neighbours_A": "2 Se at 2.39, 1 Se at 3.13, 1 Hf at 3.17", "height_over_the_clean_slab's_outermost_atom_A": 1.31, "most_displaced_atom_of_the_slab": "Se, by 0.14 Å", "adatom's_Bader_charge_e": 0.87, "adatom's_Hirshfeld_moment_muB": 0.18, "cell's_moment_muB": 1.0, "adatom's_rough_share_of_the_motion_along_the_path": 0.87, "atoms_around_the_adatom_A": "Si 0.00 0.00 0.00; Se -2.00 -0.33 -1.26; Se 2.00 -0.33 -1.26; Se 0.00 2.87 -1.26; Hf 0.00 -1.51 -2.79; Se 0.00 -3.64 -1.24; Hf -1.89 1.86 -2.92; Hf 1.89 1.86 -2.92"}, "other site 1": {"energy_over_the_lowest_site_eV": 0.235, "place": "the site above a chalcogen of the lower plane", "nearest_neighbours_A": "3 Se at 2.44, 3 Hf at 3.55", "height_over_the_clean_slab's_outermost_atom_A": 1.19, "most_displaced_atom_of_the_slab": "Hf, by 0.13 Å", "adatom's_Bader_charge_e": 1.04, "adatom's_Hirshfeld_moment_muB": 0.01, "cell's_moment_muB": 1.0, "atoms_around_the_adatom_A": "Si 0.00 0.00 0.00; Se 0.00 2.18 -1.10; Se -1.89 -1.09 -1.10; Se 1.89 -1.09 -1.10; Hf 1.92 1.11 -2.77; Hf 0.00 -2.22 -2.77; Hf -1.92 1.11 -2.77"}}, "clean_surface": {"band_edges_on_a_Γ_centred_3x3_mesh_from_the_vacuum_eV": {"r²SCAN+rVV10": [-5.9, -4.94], "HSE06+D3(BJ)": [-6.1, -4.78]}, "the_same_at_the_k_points_of_the_adatom's_runs,_which_can_miss_the_edges": {"r²SCAN+rVV10": [-5.9, -4.95], "HSE06+D3(BJ)": [-6.1, -4.78]}}, "free_atom": {"moment_muB": {"r²SCAN+rVV10": 2.0, "rev-vdW-DF2": 2.0, "PBEsol": 2.0, "HSE06+D3(BJ)": 2.0}}, "notes_on_the_results": {"doubts": ["In r²SCAN+rVV10 the lowest site, saddle of the hop and other site 1 have partly filled or nearly touching levels, so the energy and moment there may depend on the cell and the k-mesh, and no polaron was sought.", "For the saddle of the hop, the program warned in HSE06+D3(BJ) of excitonic instability.", "For the lowest site, the program warned in HSE06+D3(BJ) that the state's uneven filling of the k-points may be an artefact of exact exchange.", "In HSE06+D3(BJ) the lowest site and saddle of the hop have partly filled or nearly touching levels, so the energy and moment there may depend on the cell and the k-mesh, and no polaron was sought."]}, "run_times": ["r²SCAN+rVV10 scan of a sheet's lattice constant in the DFT code (3 atoms): 20 s on 8 vCPUs (AMD EPYC).", "r²SCAN+rVV10 relaxation of a clean slab (48 atoms): 264 s on 16 vCPUs (AMD EPYC).", "search for sites and paths on the learned potential PET-MAD-S v1.6.0 (49 atoms): 56 s on 8 vCPUs (AMD EPYC).", "r²SCAN+rVV10 single points that steer the search in the DFT code, 4 runs (49 atoms): 98 to 196 s each on 16 vCPUs (AMD EPYC).", "search for sites and paths on the learned potential PET-OMat-S v1.0.0, corrected to the DFT points so far, 5 runs (49 atoms): 45 to 98 s each on 8 vCPUs (AMD EPYC, Intel Xeon).", "r²SCAN+rVV10 points that settle a minimum, and its search for lower states, in the DFT code, 2 runs (49 atoms): 341 to 568 s each on 16 vCPUs (AMD EPYC).", "r²SCAN+rVV10 points that settle a saddle, and its search for lower states, in the DFT code (49 atoms): 787 s on 16 vCPUs (AMD EPYC).", "r²SCAN+rVV10 single point of a clean slab, with the search for lower states, in the DFT code (48 atoms): 236 s on 16 vCPUs (AMD EPYC).", "r²SCAN+rVV10 states of a free atom in the DFT code (1 atoms): 172 s on 8 vCPUs (AMD EPYC).", "r²SCAN+rVV10 single point of a clean slab, for its band edges, in the DFT code (48 atoms): 9 s on one H200.", "r²SCAN+rVV10 single points for the adatom's vibrations in the DFT code, 2 runs (49 atoms): 247 to 268 s each on 16 vCPUs (AMD EPYC).", "rev-vdW-DF2 scan of a sheet's lattice constant in the DFT code (3 atoms): 25 s on 8 vCPUs (AMD EPYC).", "rev-vdW-DF2 relaxation of a clean slab, 2 runs (48 atoms): 17 to 152 s each on 16 vCPUs (AMD EPYC).", "rev-vdW-DF2 single point of a clean slab, with the search for lower states, in the DFT code (48 atoms): 123 s on 16 vCPUs (AMD EPYC).", "rev-vdW-DF2 states of a free atom in the DFT code (1 atoms): 184 s on 8 vCPUs (AMD EPYC).", "rev-vdW-DF2 points that settle a minimum, and its search for lower states, in the DFT code, 2 runs (49 atoms): 184 to 458 s each on 16 vCPUs (AMD EPYC).", "rev-vdW-DF2 points that settle a saddle, and its search for lower states, in the DFT code (49 atoms): 364 s on 16 vCPUs (AMD EPYC).", "PBEsol scan of a sheet's lattice constant in the DFT code (3 atoms): 18 s on 8 vCPUs (AMD EPYC).", "PBEsol relaxation of a clean slab, 2 runs (48 atoms): 10 to 121 s each on 16 vCPUs (AMD EPYC).", "PBEsol single point of a clean slab, with the search for lower states, in the DFT code (48 atoms): 105 s on 16 vCPUs (AMD EPYC).", "PBEsol states of a free atom in the DFT code (1 atoms): 39 s on 8 vCPUs (AMD EPYC).", "PBEsol points that settle a minimum, and its search for lower states, in the DFT code, 2 runs (49 atoms): 155 to 192 s each on 16 vCPUs (AMD EPYC).", "PBEsol points that settle a saddle, and its search for lower states, in the DFT code (49 atoms): 880 s on 16 vCPUs (AMD EPYC).", "HSE06+D3(BJ) single point of a clean slab, with the search for lower states, in the DFT code (48 atoms): 45 s on one H200.", "HSE06+D3(BJ) states of a free atom in the DFT code (1 atoms): 82 s on 8 vCPUs (AMD EPYC).", "HSE06+D3(BJ) single point of a clean slab, for its band edges, in the DFT code (48 atoms): 15 s on one H200.", "HSE06+D3(BJ) single points, with the search for lower states, in the DFT code (49 atoms): 93 s on one H200."]}